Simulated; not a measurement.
{"formula": "GaAlSe3", "space_group": "Cmc2_1", "property": "orbital make-up of the electronic states", "method": {"name": "r²SCAN+rVV10, with Löwdin's projections of the states", "program": "our DFT code", "known_error": "In our tests on 61 crystals, our DFT code and VASP agreed within 0.05 eV on a centre and 1 point on a share nine times in ten, but another choice of orbitals often changes a share by 10 to 60% of itself, and typically moves a centre by 0.1 eV, or by 0.3 for an early metal's d and 0.7 for a metal's p."}, "notes": ["Our DFT code projects the states on free atoms' orbitals, made orthogonal by Löwdin's method, and our own script averages over energy, so counts and shares are approximate.", "A shell's centre is the mean energy of the middle 80% of its filled states, over all its element's atoms, and its marks are the means around their 10% and 90% points. Its count includes its share of the bonds, so a formally empty shell has one too.", "Energies are from the valence-band top, and states are counted down to −17 eV. A shell may have gaps between its marks, so its centre is a mean and needn't be a level. Weight in a distant band can pull a mark far out, and the centre too.", "The shares of the highest filled and the lowest empty state are means over any states that are degenerate with them. Those within 0.3 eV can differ, since a flatter band nearby can outweigh that state.", "The rest of the states lies in shells that aren't named, such as most elements' outer s, or in no orbital, as between the atoms.", "These states are calculated without spin–orbit coupling, which would split Se 4p.", "The remaining notes are on the crystal's structure and ground state.", "The gap in r²SCAN+rVV10 is typically 20 to 30% too narrow, by our tests."], "values": {"filled_shells": {"Ga 4s": {"electrons_per_atom": 1.0, "centre_eV": -6.93, "lower_mark_eV": -13.4, "upper_mark_eV": -3.7}, "Ga 4p": {"electrons_per_atom": 1.7, "centre_eV": null, "lower_mark_eV": null, "upper_mark_eV": -1.3}, "Al 3p": {"electrons_per_atom": 1.7, "centre_eV": null, "lower_mark_eV": null, "upper_mark_eV": -1.5}, "Se 4p": {"electrons_per_atom": 4.5, "centre_eV": -2.41, "lower_mark_eV": -5.6, "upper_mark_eV": -0.6}}, "shares_within_0.3_eV_of_the_valence_band_top_percent": {"Se 4p": 93, "Al 3p": 2, "Ga 4p": 2, "the rest": 3}, "shares_within_0.3_eV_of_the_conduction_band_bottom_percent": {"Se 4p": 28, "Ga 4p": 15, "Ga 4s": 13, "Al 3p": 5, "the rest": 39}, "shares_of_the_highest_filled_state_percent": {"Se 4p": 92, "Al 3p": 3, "Ga 4p": 2, "the rest": 3}, "shares_of_the_lowest_empty_state_percent": {"Se 4p": 24, "Ga 4p": 17, "Ga 4s": 16, "Al 3p": 6, "the rest": 36}}, "structure": {"cell": {"a": 3.782, "b": 19.548, "c": 6.189}, "sites": [["Ga", "4a", 0, 0.1206, 0], ["Al", "4a", 0, 0.3308, 0.0625], ["Se", "4a", 0, 0.1083, 0.3783], ["Se", "4a", 0, 0.2276, 0.7962], ["Se", "4a", 0, 0.4335, 0.3305]], "relaxed_in": "r²SCAN+rVV10", "starting_structure": "a calculated one from the Alexandria database"}, "ground_state": {"method": "r²SCAN+rVV10", "program": "our DFT code", "energy_above_hull_meV_per_atom": 15, "magnetic_order": "none"}, "notes_on_the_results": {"notes": ["Part of Ga 4p lies far down, among the s bands, which pull its lower mark down to −13.0 eV, and can pull its centre too, which comes out at −5.47 eV, so neither is given as a value.", "Part of Al 3p lies far down, among the s bands, which pull its lower mark down to −13.2 eV, and can pull its centre too, which comes out at −5.92 eV, so neither is given as a value."]}, "run_times": {"this_property": ["Our DFT code, r²SCAN+rVV10 single point with density of states (10 atoms, 196 k-points, 2,025-point k-mesh for the density of states): 62 s on 16 vCPUs (AMD EPYC)."]}}